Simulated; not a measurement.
{"formula": "GeO2", "space_group": "P4_2/mnm", "property": "the thermal expansion, the Grüneisen parameter, and the volume and bulk modulus when warm", "method": {"name": "quasi-harmonic phonons, starting from the crystal as relaxed in r²SCAN", "program": "The DFT code; the learned potential PET-OMAD; the learned potential PET-MAD; the learned potential PET-OMat", "settings": {"functional": "PBEsol", "axes": false}, "run_in": "PBEsol", "by_quantity": ["bulk modulus: PBEsol, Reuss's bound at 300 K, on the crystal relaxed again in that", "Grüneisen parameter: PBEsol, quasi-harmonic to first order, at 300 K, on the crystal relaxed again in that", "heat capacity: PBEsol, quasi-harmonic to first order, at constant pressure, with the electrons' part, if any, at 300 K, on the crystal relaxed again in that", "linear thermal expansion: PBEsol, quasi-harmonic to first order, at 300 K, on the crystal relaxed again in that; a mean over directions", "mean linear thermal expansion: PBEsol, quasi-harmonic to first order, on the crystal relaxed again in that; a mean over directions"], "in_general": "Phonons at a few wavevectors are calculated with the crystal pulled and pushed, after relaxing it in the chosen functional. Grüneisen's relation gives the expansion, at the volume of 0 K. Further anharmonicity and magnetic disorder are left out. For 50 simple crystals at 300 K, PBEsol and r²SCAN were typically 5–10% off measurement, and one time in ten a quarter off (Adachi, 2009; Corruccini and Gniewek, 1961; others). The DFT code gives the forces and stresses. Our own scripts take the compliance and the phonons by finite differences, and sum over the modes. Learned potentials, on structures that they relaxed, usually guide the choice of wavevectors and swelling.", "caveats": ["Learned potentials only chose its wavevectors and screened its stability.", "This first-order formula was chosen here over the full quasi-harmonic one because it matched measured expansions better, and this crystal may have been among those compared."]}, "caution": "Some of these results are doubtful; see the notes after them.", "values": {"mean_linear_thermal_expansion_at_300_K_by_PBEsol_in_10⁻⁶/K": 5.9, "mean_linear_thermal_expansion_from_300_to_1000_K_by_PBEsol_in_10⁻⁶/K": 7.6, "mean_Grüneisen_parameter_at_300_K_by_PBEsol": 1.22, "thermal_pressure_coefficient_at_300_K_by_PBEsol_in_MPa/K": 3.74, "Reuss_bulk_modulus_at_300_K_by_PBEsol_in_GPa": "209.1 (and 221.9 at 0 K without vibrations)", "heat_capacity_at_constant_pressure_at_300_K_by_PBEsol_in_J/(K·mol_of_atoms)": 17.6, "volume_at_300_K_with_vibrations_by_PBEsol_in_Å³_per_atom": "9.52 (and 9.42 without them)", "mean_linear_thermal_expansion_at_300_K_in_the_full_quasi-harmonic_approximation_by_PBEsol_in_10⁻⁶/K": 6.1, "share_of_the_positive_part_of_the_expansion_at_300_K_that_modes_with_a_negative_Grüneisen_parameter_cancel_by_PBEsol_in_%": 1}, "structure": {"cell": {"a": 4.411, "c": 2.87}, "sites": [["Ge", "2a", 0, 0, 0], ["O", "4f", 0.306, 0.306, 0]], "relaxed_in": "r²SCAN", "starting_structure": "a measured one from the Crystallography Open Database"}, "notes_on_the_results": {"notes": ["Thermal expansion, quasi-harmonic to first order, in the DFT code with PBEsol, after relaxing the crystal again in that method, to 9.42 Å³ per atom. The phonons are frozen waves at 2 special wavevectors, in supercells of up to 24 atoms, with the crystal pulled and pushed by up to 0.8%. The wavevectors were chosen by the learned potentials PET-OMAD and PET-MAD, which give 6.1 and 5.8 × 10⁻⁶/K for the mean coefficient, on structures that the potentials relaxed and DFT didn't. In our tests such a set typically missed a denser one's mean coefficient by 1%, and one time in ten by 4%.", "At 300 K the mean linear coefficient is 5.9 × 10⁻⁶/K. The mean coefficient is 1.7 at 100 K, 4.2 at 200 K, 6.8 at 400 K, 7.4 at 500 K, 8.0 at 700 K, 8.3 at 1000 K and 8.4 at 1300 K, and averages 7.6 from 300 to 1000 K. The modes and the stiffness are kept as at 0 K, so a real crystal's coefficient usually rises further when hot.", "At 300 K the coefficient is the mean Grüneisen parameter, 1.22, times the heat capacity, 3.05 J/(K cm³), over three times the bulk modulus, 212.2 GPa by Reuss's bound, all at the volume that zero-point motion gives at 0 K. The first two multiply to the thermal pressure coefficient, by which the pressure rises at fixed volume: 3.74 MPa/K. The full quasi-harmonic approximation, which lets the crystal soften as it swells and here, as a simplification, takes each frequency as a straight line in the strain, gives 6.1 × 10⁻⁶/K, and in insulators tends to overshoot.", "The lowest third of the modes, at 204 cm⁻¹ on average and with 67% of their kinetic energy on Ge, have a Grüneisen parameter of 1.19, and add 2.5 × 10⁻⁶/K to the mean coefficient. For the middle third (411 cm⁻¹, 72% on O) those are 1.14 and 1.9, and for the highest (670 cm⁻¹, 95% on O) 1.43 and 1.5. In our test, a finer set of wavevectors typically moved such a parameter by under 0.1, but by up to 0.4, and a frequency by up to 6%. Modes with a negative Grüneisen parameter cancel under 1% of what the rest adds.", "Zero-point motion changes the static crystal's volume by +0.82%, and warming to 300 K by a further +0.26%, which makes 9.52 Å³ per atom. That takes the bulk modulus from the static crystal's 221.9 GPa to 209.1. The heat capacity at 300 K is 17.5 J/(K·mol of atoms) at constant volume, and 17.6 at constant pressure.", "The calculated modes' frequencies follow, in cm⁻¹ at the volume of 0 K, with each one's Grüneisen parameter under an even pressure in brackets. At q = (1/4, 1/4, 0), which stands for 50.0% of the zone: 85 (0.33), 116 (1.09), 183 (0.78), 208 (2.41), 214 (−0.29), 264 (1.53), 294 (1.30), 340 (1.95), 400 (1.17), 411 (1.53), 481 (1.19), 506 (1.30), 537 (1.24), 597 (1.29), 622 (1.60), 643 (1.40), 783 (1.48), 806 (1.57). At q = (1/4, 1/4, 1/2), which stands for 50.0% of the zone: 178 (0.22), 185 (0.45), 188 (3.01), 225 (3.20), 304 (0.33), 307 (0.51), 314 (0.55), 317 (0.74), 402 (0.75), 415 (1.14), 497 (1.89), 552 (2.51), 585 (0.97), 623 (1.01), 649 (0.96), 669 (1.30), 753 (1.55), 761 (1.45). Here q is in the reciprocal axes of the conventional cell.", "In DFT the crystal is stable at the wavevectors that were calculated, near the volume that zero-point motion gives it, and hasn't been tested elsewhere. It is stable throughout the zone in the learned potentials PET-OMAD, PET-MAD and PET-OMat, on structures that the potentials relaxed and DFT didn't. Left out are defects, melting and other changes of phase, and any anharmonicity beyond the modes' shift with strain."], "on_the_method": {"caveats": ["The wavevectors were chosen by the learned potentials PET-OMAD and PET-MAD, which give 6.1 and 5.8 × 10⁻⁶/K for the mean coefficient, on structures that the potentials relaxed and DFT didn't. In our tests such a set typically missed a denser one's mean coefficient by 1%, and one time in ten by 4%.", "For the middle third (411 cm⁻¹, 72% on O) those are 1.14 and 1.9, and for the highest (670 cm⁻¹, 95% on O) 1.43 and 1.5. In our test, a finer set of wavevectors typically moved such a parameter by under 0.1, but by up to 0.4, and a frequency by up to 6%."]}}, "run_times": {"this_calculation": ["PBEsol single point, 15 runs: from 1 s (6 atoms, 648 k-points) to 39 s (24 atoms, 96 k-points) on 4 vCPUs, summing to 2.1 min.", "PBEsol single point, 9 runs (24 atoms): from 5 s (96 k-points) to 16 s (120 k-points) on 16 vCPUs, summing to 89 s.", "PBEsol relaxation (6 atoms, 160 k-points, 4 steps): 2 s on 4 vCPUs (AMD EPYC).", "The learned potential PET-OMAD, relaxation, and quasi-harmonic phonons in supercells (6-atom unit cell): 48 s on 4 vCPUs (AMD EPYC).", "The learned potential PET-MAD, relaxation, and quasi-harmonic phonons in supercells (6-atom unit cell): 63 s on 4 vCPUs (AMD EPYC).", "The learned potential PET-OMat, relaxation, and quasi-harmonic phonons in supercells (6-atom unit cell): 49 s on 4 vCPUs (AMD EPYC).", "Together these used 43 vCPU-minutes."]}}